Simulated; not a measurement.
{"formula": "Cu2RuGa", "space_group": "P4/mmm", "property": "electric field gradients and quadrupole couplings", "method": {"name": "r²SCAN", "program": "dft", "known_error": "In our tests on 74 crystals, none a known magnet or with a U, 83 quadrupole couplings lay typically 10% from the measured ones, but small ones can be far off, and in four salts with nearly degenerate d orbitals Fe's Mössbauer splittings were mostly 1.6 to 3 times too large."}, "notes": ["The gradients are for atoms at rest. Vzz is the tensor's principal value of largest size. A coupling is the size of eQVzz/h, for the isotope's tabulated quadrupole moment Q (Stone, IAEA, INDC(NDS)-0833, 2021).", "The gradients are those of the magnetic state, whose order, uneven filling of the orbitals or slight distortion can give a site a gradient or an asymmetry that the structure's symmetry forbids. Where it makes a site's atoms differ, the largest is given. An NQR line leaves out the hyperfine field of that order, which would split it.", "The remaining notes are on the crystal's structure and ground state.", "r²SCAN can give a metal moments that are too large, or that the real one lacks, and can choose the wrong order."], "caution": "Some of these results are doubtful; see the notes after them.", "values": {"sites": {"Cu": {"Vzz_1e21_V_per_m2": 4.86, "asymmetry": 0.74, "Vzz_axis": "at right angles to c", "isotope": "63Cu", "quadrupole_coupling_size_MHz": 25.8, "highest_NQR_line_MHz": 14.0}, "Ru": {"Vzz_1e21_V_per_m2": -8.86, "asymmetry": 0.0, "isotope": "101Ru", "quadrupole_coupling_size_MHz": 98.5, "highest_NQR_line_MHz": 29.6}, "Ga": {"Vzz_1e21_V_per_m2": 6.96, "asymmetry": 0.0, "isotope": "69Ga", "quadrupole_coupling_size_MHz": 28.8, "highest_NQR_line_MHz": 14.4}}}, "structure": {"cell": {"a": 3.595, "c": 3.942}, "sites": [["Cu", "2e", 0, 0.5, 0.5], ["Ru", "1a", 0, 0, 0], ["Ga", "1c", 0.5, 0.5, 0]], "relaxed_in": "r²SCAN", "starting_structure": "a calculated one from the Alexandria database"}, "ground_state": {"method": "r²SCAN", "program": "dft", "energy_above_hull_meV_per_atom": 61, "magnetic_order": "ferromagnetic"}, "notes_on_the_results": {"notes": ["By Löwdin's projections, Cu's d orbitals hold 9.72 electrons, and dxy + dx²−y² − (dxz + dyz)/2 − dz² is −0.02, with z along the axis of Vzz. These counts move charge from anions to cations, so they compare only between sites with like neighbours, and to about 0.03 electron. A positive imbalance makes Vzz more positive, but uneven p orbitals, which aren't counted, often outweigh it.", "At Ru and Ga, a coarser mesh of k-points may change the gradient by up to a quarter, or by 0.04 × 10²¹ V/m² where it is small.", "The remaining notes are on the crystal's structure and ground state.", "The ground state leaves out spin–orbit coupling, which is strong on Ru, and can change or remove the moments, and with them the order and any gap."]}, "run_times": {"this_property": ["r²SCAN single point with electric field gradients, 2 runs (4 atoms, spin-polarised): 66 s (7,680 k-points) and 93 s (19,360 k-points) on 16 vCPUs (AMD EPYC).", "r²SCAN single point (4 atoms, 4,056 k-points, spin-polarised): 89 s on 4 vCPUs (AMD EPYC).", "Together these used 48 vCPU-minutes."]}}